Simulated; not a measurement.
{"film": "amorphous In–Ga–Zn oxide (In:Ga:Zn = 3:2:1)", "atoms_in_a_cell": {"In": 36, "Ga": 24, "Zn": 12, "O": 102}, "method": "Plane-wave PAW calculations in our DFT code, on periodic amorphous cells of about 72 metal atoms, which a learned potential quenched and r²SCAN relaxed. The other methods are single points there, and the nuclei are at rest. DD-PBE0 has 1/ε∞ of exact exchange, and HISS is a double range-separated hybrid. DD-RSH-CAM has Thomas and Fermi's range here, counting the d shells, which isn't fitted to ε(q) as the published method's is. In the gaps that share is 0.267 and that range 1.28 Å⁻¹, while for ε∞ DD-PBE0's share is 1.11 over r²SCAN's ε∞ of the cell. The structures are from the one k-point (¼, ¼, ¼), and the levels and masses from a 2×2×2 mesh that includes Γ. Permittivities are by perturbation theory, with the field on a shifted 2×2×2 mesh. The middle of the smooth cutoff is at 540 eV, or 510 in the hybrids and 570 in TASK, and the ageing's trials were at 330.", "film's_making": "The film is modelled by 8 cubic, periodic and stoichiometric cells of 174 atoms, with no surface and no hydrogen of their own. A learned potential cooled each from a melt, at 10 K/ps from 1,900 to 700 K, at no pressure. r²SCAN relaxed the cells to zero pressure, though a cube keeps a shear stress of about 1 GPa, and aged them: it put a vacancy (neutral, and +2) or a proton at each O, or a hydride beside each metal atom, relaxed, undid that and relaxed again, and kept any form that was over 0.04 eV lower with no O–O or metal–metal bond. A wider search can still find lower ones. A sputtered or ALD film isn't made so, and its structure may differ.", "definitions": "The gap is from the highest filled level to the lowest empty one. The former is a localised tail state, so it isn't a Tauc gap. An edge's zero is the electrostatic potential within 0.5 Å of the O nuclei, less the free atom's, as a mean. It depends on the PAW datasets, so only changes between films in one method mean anything. Those aren't band offsets, since the zero moves with O's neighbours, as a core level does. The mass is the mean of three at the conduction band's minimum, with no carriers. The ions' part is harmonic and at fixed strain, and one soft mode can raise it greatly, so a film's is its cells' median. A metal atom is bonded to each O within 2.65 Å for In, 2.4 for Ga and 2.5 for Zn. The number of atoms that a state is spread over is the inverse of the sum of their shares' squares. Bragg strength is the mean of the three largest |⟨exp(ik·r)⟩|², and crystal-like atoms are counted by Steinhardt's q₆, each for the more ordered of the cations and the anions. A cell that passed 0.35 or 25% was dropped.", "known_errors": "In one cell of InGaZnO₄, Γ alone gave gaps within 0.05 eV (1.1%) of this mesh's in r²SCAN, TASK, HSE06, PBE0, DD-RSH-CAM and G₀W₀, and finer meshes raised r²SCAN's ε∞ by 0.4%. G₀W₀'s gap there, at Γ, was 21% wider from HSE06 than from r²SCAN. Before any ageing, eight cells of InGaZnO₄ that were three times as large had mean gaps at Γ 11 ± 4% narrower in r²SCAN and 7 ± 2% in HSE06 than eight of this size (with standard errors). So the gap isn't converged in size, probably since a larger cell holds a deeper tail state. In r²SCAN those cells were 1.3 ± 0.8% denser, and their mean bonds 0.1 to 0.2% longer. For ten cells drawn at random across the films, r²SCAN in VASP (at 600 eV, with its own PAW datasets) gave gaps at Γ 1.2 to 2.7% narrower than our DFT code's, and pressures of 0.8 to 1.1 GPa, which our DFT code's stiffnesses turn into 0.8 to 1.2% more volume. With harder datasets, at 750 eV and Γ alone, one of them had −0.6 GPa.", "lab_check": "Against measured films, r²SCAN's densities of InGaZnO₄, In₂O₃ and Ga₂O₃ were 2.3% off and the peaks of six bond lengths 0.9% (root mean squares), within our bars of 5 and 2%. Ten measured gaps, of eight compositions from In:Ga:Zn 1:0:1 to Ga₂O₃, were compared with the nearest of ours. On average HSE06's were 21% too narrow, which misses our bar of 15%, r²SCAN's 56%, TASK's 25% and those of G₀W₀ on r²SCAN 6%, while HISS's were 8% too wide, DD-PBE0's 9% and DD-RSH-CAM's 34%. A measured gap is an extrapolated onset, which leaves out the tail states that set these. HSE06's changes with composition were off by 18% of the measured changes (0.14 eV), within our bar of 50%. With no bar set, for InGaZnO₄ and Ga₂O₃ the root of DD-PBE0's ε∞ was 3 to 5% under the refractive index at 620 to 980 nm, and that ε∞ with the ions' part was 1 and 10% over the static permittivity. The masses and edges weren't checked.", "cell": 7, "structure_in_r²SCAN": {"cube's_side_Å": 13.0718, "positions_Å": ["In 3.388 5.600 3.480", "In 6.731 9.303 9.268", "In 9.866 12.219 7.275", "In 0.728 7.678 7.932", "In 4.277 12.445 4.209", "In 5.033 12.099 11.415", "In 1.488 10.318 11.343", "In 9.979 8.857 7.636", "In 10.490 7.180 3.679", "In 7.166 5.482 2.745", "In 11.956 4.757 9.023", "In 2.842 0.106 6.662", "In 1.502 4.781 6.038", "In 12.593 4.625 3.471", "In 4.559 2.735 4.277", "In 2.206 12.665 0.238", "In 12.617 2.655 0.409", "In 8.009 11.140 12.827", "In 6.131 5.697 9.834", "In 1.207 6.527 13.055", "In 10.839 1.540 9.537", "In 0.915 2.180 8.250", "In 1.169 7.912 3.842", "In 1.170 11.680 3.339", "In 12.190 7.987 11.050", "In 8.774 4.354 7.330", "In 7.651 9.090 3.029", "In 4.007 3.362 8.366", "In 4.539 5.962 13.039", "In 4.817 2.862 11.489", "In 11.517 2.449 5.829", "In 7.584 1.666 5.878", "In 1.474 1.887 3.654", "In 11.252 10.379 3.225", "In 5.512 5.124 6.010", "In 1.899 5.363 9.852", "Ga 12.701 12.594 5.913", "Ga 6.264 12.259 7.301", "Ga 1.108 9.413 1.164", "Ga 4.000 9.360 3.174", "Ga 9.249 2.868 3.791", "Ga 11.348 6.413 6.435", "Ga 2.998 0.306 9.758", "Ga 7.867 10.596 5.645", "Ga 11.080 5.716 0.519", "Ga 6.995 1.807 9.133", "Ga 5.515 11.806 1.342", "Ga 3.675 10.353 8.923", "Ga 4.202 7.312 7.870", "Ga 1.546 2.835 11.323", "Ga 5.931 8.906 0.455", "Ga 10.484 0.520 13.030", "Ga 11.437 0.657 3.050", "Ga 12.176 11.108 8.964", "Ga 4.818 1.580 1.169", "Ga 13.056 0.310 11.163", "Ga 2.336 3.721 1.228", "Ga 7.538 1.326 12.355", "Ga 7.868 6.119 12.642", "Ga 8.775 3.815 10.649", "Zn 3.783 7.983 10.904", "Zn 5.503 9.034 6.008", "Zn 9.714 8.539 0.604", "Zn 8.321 12.676 3.055", "Zn 2.783 9.890 5.880", "Zn 9.164 3.415 0.768", "Zn 11.740 10.869 13.013", "Zn 8.888 6.848 9.667", "Zn 8.018 7.165 5.630", "Zn 12.605 9.565 5.881", "Zn 8.079 12.252 9.943", "Zn 9.835 9.675 10.588", "O 2.954 11.975 8.464", "O 13.015 9.757 9.864", "O 6.670 10.454 7.252", "O 13.038 5.745 7.090", "O 5.840 2.883 5.906", "O 2.529 6.761 8.371", "O 7.481 6.967 11.074", "O 10.418 5.526 7.824", "O 4.425 12.999 0.362", "O 12.218 12.883 9.535", "O 8.035 2.440 7.777", "O 6.531 6.143 0.874", "O 5.458 4.875 3.704", "O 5.718 10.672 12.907", "O 7.273 12.309 1.405", "O 8.091 4.984 9.336", "O 11.934 2.704 7.930", "O 3.514 4.556 5.440", "O 12.700 10.565 1.665", "O 2.272 10.561 0.307", "O 2.730 9.287 10.059", "O 12.996 0.489 4.059", "O 7.548 5.408 6.084", "O 5.233 7.661 9.446", "O 10.012 11.861 12.777", "O 1.179 4.070 12.793", "O 3.137 1.508 8.195", "O 5.123 1.165 2.919", "O 1.249 5.775 4.133", "O 8.045 10.398 10.661", "O 0.407 3.732 10.076", "O 11.036 2.416 3.611", "O 11.742 0.910 1.245", "O 9.476 6.643 0.359", "O 12.462 11.180 7.157", "O 9.451 3.115 5.658", "O 4.770 7.952 12.560", "O 7.158 12.744 11.656", "O 0.811 0.698 6.759", "O 1.025 7.651 1.718", "O 8.372 4.369 12.320", "O 5.731 3.068 9.507", "O 12.292 6.310 12.380", "O 9.897 7.537 5.841", "O 0.295 3.253 5.072", "O 11.583 6.015 2.255", "O 10.346 10.625 8.882", "O 12.643 11.133 4.630", "O 3.051 3.560 10.473", "O 4.326 11.249 2.552", "O 10.823 9.291 12.266", "O 1.328 8.634 6.007", "O 4.893 5.261 8.146", "O 9.383 0.214 8.991", "O 11.489 1.319 11.637", "O 4.484 0.922 10.694", "O 2.363 11.731 5.170", "O 10.448 3.550 10.013", "O 11.933 8.195 7.196", "O 5.417 4.868 11.582", "O 7.878 12.668 6.354", "O 4.976 12.846 6.163", "O 2.010 3.968 7.899", "O 11.238 5.461 4.838", "O 5.089 7.164 6.285", "O 1.943 0.191 2.229", "O 3.901 9.252 7.472", "O 0.059 6.545 9.687", "O 10.436 7.936 9.826", "O 3.340 7.648 3.658", "O 2.999 5.521 1.287", "O 8.025 2.099 10.691", "O 6.144 2.214 0.005", "O 0.137 11.846 12.134", "O 10.998 3.887 0.434", "O 9.831 9.025 2.541", "O 3.115 1.265 4.841", "O 10.304 12.297 3.051", "O 5.263 10.687 9.832", "O 5.628 8.842 2.277", "O 0.579 3.249 2.173", "O 2.728 6.382 11.554", "O 7.635 11.059 3.880", "O 2.999 3.399 2.988", "O 0.709 8.627 12.369", "O 9.004 1.524 0.336", "O 12.154 8.517 4.104", "O 8.114 8.105 8.311", "O 11.057 0.414 6.121", "O 9.610 10.446 6.213", "O 4.434 10.089 4.830", "O 2.014 9.790 2.984", "O 2.802 12.091 11.223", "O 1.042 1.404 12.532", "O 7.804 9.195 0.663", "O 6.549 0.035 8.892", "O 8.598 3.998 2.528", "O 1.343 1.205 10.090", "O 7.275 8.851 5.166", "O 3.602 2.698 0.321", "O 8.168 1.377 3.901", "O 8.300 7.016 3.468"], "greatest_shear_stress_from_being_held_cubic_GPa": 0.9}, "network_in_r²SCAN": {"percent_of_atoms_by_their_number_of_bonds": {"In": {"4": 3, "5": 36, "6": 61}, "Ga": {"4": 58, "5": 42}, "Zn": {"4": 83, "5": 17}, "O": {"3": 50, "4": 50}}, "bonds'_quartiles_Å": {"In–O": [2.111, 2.169, 2.24], "Ga–O": [1.834, 1.872, 1.916], "Zn–O": [1.936, 1.989, 2.019]}, "percent_of_linked_polyhedra_that_share": {"a corner": 76, "an edge": 23, "a face": 1}, "radius_of_a_cell's_widest_void_to_the_nuclei_Å": 2.4, "Bragg_strength": 0.13, "percent_of_crystal-like_atoms": 0, "mean_Bader_charges_e": {"In": 1.95, "Ga": 1.94, "Zn": 1.32, "O": -1.3}}, "edge_states_in_HSE06": {"highest_filled": {"atoms_that_it_is_spread_over": 13, "percent_on": {"In": 4, "Ga": 1, "Zn": 2, "O": 93}}, "lowest_empty": {"atoms_that_it_is_spread_over": 152, "percent_on": {"In": 32, "Ga": 11, "Zn": 6, "O": 51}}}, "warnings_on_these_values": ["permittivities: soft_polar_mode"], "values": {"gap, in eV": {"r²SCAN": 1.29, "TASK": 2.23, "HSE06": 2.39, "HISS": 3.32, "DD-PBE0": 3.25, "DD-RSH-CAM": 3.97, "G₀W₀ on r²SCAN": 2.75}, "valence edge against a reference at the O atoms, in eV": {"r²SCAN": -10.23, "TASK": -10.72, "HSE06": -11.05, "HISS": -12.07, "DD-PBE0": -11.58, "DD-RSH-CAM": -12.33}, "conduction edge against a reference at the O atoms, in eV": {"r²SCAN": -8.93, "TASK": -8.49, "HSE06": -8.66, "HISS": -8.75, "DD-PBE0": -8.34, "DD-RSH-CAM": -8.36}, "electron's effective mass, in m₀": {"r²SCAN": 0.222, "TASK": 0.276, "HSE06": 0.246}, "optical permittivity ε∞": {"r²SCAN": 4.13, "DD-PBE0": 3.73}, "ions' part of the static permittivity": {"r²SCAN": 8.8}, "density, in g/cm³": {"r²SCAN": 6.11}, "mean In–O bond, in Å": {"r²SCAN": 2.188}, "mean Ga–O bond, in Å": {"r²SCAN": 1.892}, "mean Zn–O bond, in Å": {"r²SCAN": 1.991}, "mean number of bonds of In": {"r²SCAN": 5.58}, "mean number of bonds of Ga": {"r²SCAN": 4.42}, "mean number of bonds of Zn": {"r²SCAN": 4.17}, "mean number of bonds of O": {"r²SCAN": 3.5}}, "ageing_in_r²SCAN": {"trials": 1203, "of_which_lowered_the_cell": 13, "lower_forms_taken": 10, "each_cell's_fall_in_energy_eV": [2.48], "like_trials_afterwards_at_random_sites": 24, "falls_of_over_0.04_eV_in_those": []}, "note_on_the_runs": "A run of the ageing, or of its test, holds dozens to hundreds of relaxations, of which only the longest gives the steps and atoms below. A figure in a warning there is one run's.", "run_times": ["anneals by molecular dynamics, and relaxations with a learned potential, and not DFT, 7 runs (174 atoms): 110 to 1,109 s each on one shared H100.", "r²SCAN relaxation of the atoms and the volume, in our DFT code, 3 runs (174 atoms): 38 to 70 s each on 16 vCPUs (AMD EPYC).", "r²SCAN relaxations that age the cell, in our DFT code, 4 runs (173 to 175 atoms): 1,027 to 1,220 s each on one H200.", "r²SCAN relaxation of the atoms and the volume, in our DFT code (174 atoms): 9 s on one H200.", "permittivities by perturbation theory, in r²SCAN and then DD-PBE0, in our DFT code (174 atoms): 189 s on one H200.", "single points in r²SCAN, TASK, HSE06, HISS, DD-PBE0, DD-RSH-CAM, with the search for lower states, in our DFT code (174 atoms): 216 s on one H200.", "G₀W₀ on r²SCAN, in our DFT code (174 atoms): 38 s on one H200.", "effective masses by perturbation theory, in r²SCAN, TASK and HSE06, in our DFT code (174 atoms): 23 s on one H200.", "r²SCAN relaxations that test the cell's ageing, in our DFT code (173 atoms): 90 s on one H200."]}